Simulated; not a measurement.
{"material": "ScCo on GaSb(110)", "family": "metallic compounds on III–V and II–VI semiconductors", "design": {"semiconductor": "GaSb", "face": "(110)", "contact": "ScCo"}, "name": "ScCo on GaSb(110)", "semiconductor": "GaSb", "semiconductor_face": "(110)", "contact": "ScCo", "contact_structure": "relaxed from COD 1523971", "contact_space_group": "Pm-3m", "spin": "none, so any magnetic order is left out", "terminating_element": null, "segregated_element": null, "method": "Periodic cells of alternating semiconductor and contact, each with two interfaces and its own orientation of the contact, which takes the strain. The learned potential PET-MAD chose each cell's endings and arrangement. Our DFT code then relaxed all but the semiconductor's middle in r²SCAN (PAW, 480 eV). A barrier joins r²SCAN's Fermi level to the bulk's HSE06 band edges through the electrostatic potential in that middle, with spin–orbit coupling in the valence edge. It and the interface energy are means of the cell's two interfaces. The interface energy is against the bulk semiconductor and the strained contact, whose strain energy is the learned potential's, at the chemical potentials given, and against the pure element for any added atoms. A relaxation has settled once its forces are under 0.12 eV/Å and the next step promises under 0.03 eV, or once they are under 0.35 eV/Å and two steps have gained under 0.03 eV.", "check_against_measurements": {"summary": "This method failed its comparison with measurements on such contacts. Against 47 published barriers of cleanly laid contacts on III–V crystals, nearly all pure metals and two on an antimony-covered face, it was 0.30 eV off (root mean square), and 0.19 eV too low on average. The difference between two contacts on one crystal was 0.22 eV off, which is worse than the 0.17 eV of predicting none, though the difference between two semiconductors under one metal did beat that. These compounds, the ordered alloys and interface energies are unchecked. So these values are this method's, and aren't known to be a real contact's.", "properties": {}}, "notes": ["every interface is clean and at 0 K; the search lets the outer 3 to 4 Å of each crystal mix, which for a reactive metal can take up most or all of the contact, as that may be only 11 Å thick", "the search is short and can miss the lowest arrangement, and the barriers have no image lowering or band bending", "the k-mesh is shifted to leave out the zone's centre, so states at a band's very edge aren't sampled; a negative barrier means that the Fermi level lies in the band, and its size is rough", "VASP supplied the band edges' small steps from the k-mesh to the true extrema, and the spin–orbit shift"], "caution": "Some of these results are doubtful; see the notes after them.", "electron_barrier_eV": 0.15, "hole_barrier_eV": 0.39, "hse06_band_gap_eV": 0.54, "interface_energy_J_per_m2": 0.25, "values_are": "means over the cells", "cells_without_a_result": 0, "barrier_standard_error_eV": 0.08, "barrier_standard_error_is": "from the 0.14 eV by which such a contact's cells usually scatter", "chemical_potentials_against_the_elements_eV": {"Ga": -0.23, "Sb": -0.23, "Sc": -0.32, "Co": -0.32}, "cells": [{"contact_face": "(110)", "contact_strains_percent": [-2.3, -2.3], "area_angstrom2": 53.2, "formula": "Co19Ga26Sb26Sc27", "electron_barrier_eV": 0.17, "hole_barrier_eV": 0.37, "interface_energy_J_per_m2": -0.03, "rough_electron_barriers_at_the_semiconductors_upper_and_lower_faces_from_the_field_in_its_middle_eV": [0.27, 0.06], "k_mesh": [4, 4, 1], "largest_force_eV_per_angstrom": 0.089, "relaxation_settled": true, "thickest_mixed_layer_angstrom": 4.4, "contact_atoms": 46, "contact_atoms_over_3.6_angstrom_from_the_semiconductors": 19, "structure_from_the_learned_potential": {"lattice_angstrom": [[4.336, 6.132, 0.0], [-4.336, 6.132, 0.0], [0.264, 2.546, 41.448]], "species": ["Sc", "Sc", "Sc", "Sc", "Co", "Co", "Co", "Co", "Co", "Ga", "Ga", "Sc", "Sc", "Sc", "Sc", "Sb", "Sb", "Sc", "Sc", "Sb", "Ga", "Sb", "Ga", "Sb", "Ga", "Ga", "Sb", "Sb", "Sb", "Ga", "Ga", "Sb", "Sb", "Ga", "Ga", "Sb", "Sb", "Ga", "Ga", "Sb", "Sb", "Ga", "Ga", "Sb", "Sb", "Ga", "Ga", "Sb", "Sb", "Ga", "Ga", "Sb", "Ga", "Sb", "Ga", "Ga", "Sb", "Ga", "Sb", "Ga", "Sb", "Ga", "Sc", "Sb", "Sb", "Ga", "Sc", "Sc", "Sc", "Sc", "Sb", "Co", "Co", "Ga", "Co", "Co", "Sc", "Sc", "Sc", "Sc", "Co", "Co", "Co", "Co", "Co", "Co", "Sc", "Sc", "Sc", "Sc", "Co", "Co", "Co", "Co", "Sc", "Sc", "Sc", "Sc"], "cartesian_positions_angstrom": [[-2.162, 3.549, -16.747], [2.175, 3.551, -16.688], [2.175, 6.716, -16.714], [-2.161, 6.704, -16.625], [0.012, 8.192, -16.517], [0.003, 2.06, -16.52], [0.015, 5.121, -16.403], [0.0, 11.253, -16.398], [2.179, 8.269, -14.601], [2.181, 5.216, -14.504], [-2.16, 4.946, -14.488], [0.082, 3.461, -14.205], [-0.063, 9.59, -14.199], [-0.016, 6.708, -14.132], [0.035, 0.58, -14.128], [-2.163, 8.076, -12.421], [2.163, 7.909, -12.123], [-2.148, 4.96, -11.802], [2.17, 5.005, -11.784], [0.002, 10.831, -9.826], [-2.155, 9.046, -9.832], [0.016, 4.692, -9.816], [2.176, 9.154, -9.713], [-2.166, 7.647, -7.604], [0.003, 12.25, -7.585], [0.002, 6.12, -7.582], [2.17, 7.643, -7.58], [0.0, 10.731, -5.42], [0.0, 4.599, -5.42], [-2.168, 9.198, -5.42], [-2.168, 3.066, -5.42], [-2.168, 7.665, -3.252], [2.168, 7.665, -3.252], [0.0, 0.0, -3.252], [0.0, 6.132, -3.252], [0.0, 10.731, -1.084], [0.0, 4.599, -1.084], [-2.168, 9.198, -1.084], [-2.168, 3.066, -1.084], [-2.168, 7.665, 1.084], [2.168, 7.665, 1.084], [-4.336, 6.132, 1.084], [0.0, 6.132, 1.084], [0.0, 10.731, 3.252], [0.0, 4.599, 3.252], [2.168, 3.066, 3.252], [-2.168, 3.066, 3.252], [-2.168, 7.665, 5.42], [2.168, 7.665, 5.42], [-4.336, 6.132, 5.42], [0.0, 6.132, 5.42], [0.009, 4.566, 7.586], [2.134, 9.208, 7.583], [-0.034, 10.735, 7.59], [-2.159, 9.156, 7.611], [4.199, 6.156, 9.743], [-2.142, 7.506, 9.734], [0.19, 6.045, 9.746], [2.18, 7.886, 9.844], [1.823, 2.841, 11.924], [-0.432, 10.811, 11.954], [0.604, 4.943, 12.009], [0.248, 7.78, 12.052], [-1.855, 2.887, 13.546], [-1.99, 6.869, 13.717], [2.346, 6.112, 13.72], [0.425, 10.819, 14.808], [0.091, 4.661, 14.856], [-0.254, 1.51, 15.553], [0.772, 7.658, 15.569], [-1.9, 9.272, 16.02], [2.448, 5.732, 16.124], [-1.913, 3.529, 16.236], [-1.883, 5.998, 16.391], [2.433, 7.68, 17.914], [-1.904, 7.672, 18.135], [0.258, 3.099, 18.15], [0.273, 9.234, 18.155], [-4.115, 6.111, 18.172], [0.317, 6.112, 18.184], [2.431, 4.653, 18.251], [-1.902, 4.518, 18.315], [0.253, 7.675, 20.373], [0.267, 10.734, 20.382], [0.282, 1.542, 20.37], [0.268, 4.599, 20.382], [-1.901, 9.205, 20.413], [2.438, 6.152, 20.407], [-1.9, 3.04, 20.394], [-1.901, 6.151, 20.403], [-1.899, 7.701, 22.61], [2.437, 4.6, 22.62], [2.437, 7.652, 22.603], [-1.898, 4.6, 22.537], [0.275, 3.07, 22.622], [0.271, 6.14, 22.603], [0.264, 9.203, 22.622], [-4.068, 6.141, 22.604]]}, "structure_relaxed_in_r2scan": {"lattice_angstrom": [[4.336, 6.132, 0.0], [-4.336, 6.132, 0.0], [0.26, 2.555, 41.449]], "species": ["Sc", "Sc", "Sc", "Sc", "Co", "Co", "Co", "Co", "Co", "Ga", "Ga", "Sc", "Sc", "Sc", "Sc", "Sb", "Sb", "Sc", "Sc", "Sb", "Ga", "Sb", "Ga", "Sb", "Ga", "Ga", "Sb", "Sb", "Sb", "Ga", "Ga", "Sb", "Sb", "Ga", "Ga", "Sb", "Sb", "Ga", "Ga", "Sb", "Sb", "Ga", "Ga", "Sb", "Sb", "Ga", "Ga", "Sb", "Sb", "Ga", "Ga", "Sb", "Ga", "Sb", "Ga", "Ga", "Sb", "Ga", "Sb", "Ga", "Sb", "Ga", "Sc", "Sb", "Sb", "Ga", "Sc", "Sc", "Sc", "Sc", "Sb", "Co", "Co", "Ga", "Co", "Co", "Sc", "Sc", "Sc", "Sc", "Co", "Co", "Co", "Co", "Co", "Co", "Sc", "Sc", "Sc", "Sc", "Co", "Co", "Co", "Co", "Sc", "Sc", "Sc", "Sc"], "cartesian_positions_angstrom": [[-2.163, 3.561, -16.729], [2.173, 3.547, -16.674], [2.173, 6.71, -16.707], [-2.163, 6.705, -16.605], [0.018, 8.187, -16.519], [-0.007, 2.054, -16.519], [0.014, 5.124, -16.468], [-0.003, 11.256, -16.466], [2.174, 8.246, -14.6], [2.176, 5.27, -14.486], [-2.165, 4.914, -14.45], [0.086, 3.472, -14.216], [-0.076, 9.601, -14.215], [-0.046, 6.693, -14.131], [0.054, 0.563, -14.13], [-2.164, 8.087, -12.38], [2.171, 7.89, -12.124], [-2.157, 5.062, -11.789], [2.169, 5.026, -11.793], [-0.011, 10.799, -9.804], [-2.16, 9.035, -9.798], [0.023, 4.662, -9.797], [2.172, 9.144, -9.734], [-2.166, 7.627, -7.576], [-0.008, 12.235, -7.591], [0.012, 6.104, -7.589], [2.17, 7.651, -7.576], [0.0, 10.731, -5.42], [0.0, 4.599, -5.42], [-2.168, 9.198, -5.42], [-2.168, 3.066, -5.42], [-2.168, 7.665, -3.252], [2.168, 7.665, -3.252], [0.0, 0.0, -3.252], [0.0, 6.132, -3.252], [0.0, 10.731, -1.084], [0.0, 4.599, -1.084], [-2.168, 9.198, -1.084], [-2.168, 3.066, -1.084], [-2.168, 7.665, 1.084], [2.168, 7.665, 1.084], [-4.336, 6.132, 1.084], [0.0, 6.132, 1.084], [0.0, 10.731, 3.252], [0.0, 4.599, 3.252], [2.168, 3.066, 3.252], [-2.168, 3.066, 3.252], [-2.168, 7.665, 5.42], [2.168, 7.665, 5.42], [-4.336, 6.132, 5.42], [0.0, 6.132, 5.42], [0.021, 4.561, 7.568], [2.145, 9.212, 7.575], [-0.027, 10.732, 7.575], [-2.151, 9.15, 7.602], [4.21, 6.151, 9.722], [-2.121, 7.498, 9.706], [0.215, 6.037, 9.736], [2.198, 7.89, 9.824], [1.778, 2.759, 11.921], [-0.532, 10.816, 11.914], [0.798, 4.974, 11.961], [0.254, 7.805, 12.063], [-1.887, 2.864, 13.569], [-1.976, 6.847, 13.716], [2.319, 6.115, 13.76], [0.421, 10.806, 14.798], [0.038, 4.665, 14.833], [-0.248, 1.52, 15.584], [0.745, 7.654, 15.612], [-1.915, 9.311, 16.049], [2.458, 5.753, 16.12], [-1.924, 3.536, 16.204], [-1.894, 6.002, 16.414], [2.429, 7.689, 18.002], [-1.904, 7.682, 18.139], [0.248, 3.108, 18.167], [0.272, 9.249, 18.17], [-4.109, 6.113, 18.185], [0.304, 6.112, 18.195], [2.428, 4.693, 18.26], [-1.902, 4.495, 18.325], [0.249, 7.684, 20.374], [0.268, 10.739, 20.394], [0.281, 1.55, 20.372], [0.261, 4.607, 20.395], [-1.904, 9.216, 20.412], [2.433, 6.159, 20.414], [-1.904, 3.045, 20.411], [-1.904, 6.157, 20.411], [-1.902, 7.702, 22.623], [2.434, 4.605, 22.633], [2.434, 7.666, 22.627], [-1.902, 4.608, 22.568], [0.277, 3.074, 22.636], [0.268, 6.149, 22.621], [0.254, 9.206, 22.635], [-4.073, 6.149, 22.621]]}}, {"contact_face": "(110)", "contact_strains_percent": [-2.3, -2.3], "area_angstrom2": 79.8, "formula": "Co34Ga33Sb36Sc38", "electron_barrier_eV": 0.15, "hole_barrier_eV": 0.39, "interface_energy_J_per_m2": 0.5, "rough_electron_barriers_at_the_semiconductors_upper_and_lower_faces_from_the_field_in_its_middle_eV": [0.22, 0.08], "depth_of_the_deepest_atom_whose_bonding_differs_from_the_bulks_angstrom": 4.5, "k_mesh": [4, 4, 1], "largest_force_eV_per_angstrom": 0.091, "relaxation_settled": true, "thickest_mixed_layer_angstrom": 4.2, "contact_atoms": 72, "contact_atoms_over_3.6_angstrom_from_the_semiconductors": 37, "structure_from_the_learned_potential": {"lattice_angstrom": [[4.336, 6.132, 0.0], [-8.672, 6.132, 0.0], [-3.448, 2.44, 37.792]], "species": ["Sc", "Co", "Sc", "Sc", "Sc", "Co", "Co", "Co", "Co", "Co", "Sc", "Sc", "Co", "Sb", "Co", "Sc", "Sb", "Sc", "Sc", "Sc", "Co", "Sc", "Sb", "Co", "Sc", "Ga", "Sb", "Sb", "Ga", "Ga", "Sb", "Sb", "Ga", "Ga", "Sb", "Ga", "Sb", "Sb", "Sb", "Sb", "Ga", "Ga", "Ga", "Sb", "Sb", "Sb", "Ga", "Ga", "Ga", "Sb", "Sb", "Sb", "Ga", "Ga", "Ga", "Sb", "Sb", "Sb", "Ga", "Ga", "Ga", "Sb", "Sb", "Sb", "Ga", "Ga", "Ga", "Sb", "Sb", "Sb", "Ga", "Ga", "Ga", "Ga", "Ga", "Ga", "Sb", "Sb", "Sb", "Sb", "Ga", "Sb", "Sb", "Ga", "Sc", "Sb", "Ga", "Sc", "Sb", "Sc", "Ga", "Ga", "Ga", "Co", "Sc", "Sc", "Sc", "Sc", "Co", "Sc", "Co", "Co", "Co", "Sb", "Co", "Co", "Co", "Co", "Co", "Co", "Co", "Sc", "Sc", "Sc", "Sc", "Sc", "Sc", "Co", "Co", "Co", "Co", "Co", "Co", "Sc", "Sc", "Sc", "Sc", "Sc", "Sc", "Co", "Co", "Co", "Co", "Co", "Co", "Sc", "Sc", "Sc", "Sc", "Sc", "Sc"], "cartesian_positions_angstrom": [[-3.911, 5.286, -14.988], [-0.274, 8.843, -14.901], [-5.343, 9.294, -14.864], [0.394, 2.089, -14.825], [-0.961, 6.177, -14.825], [-3.132, 7.834, -14.831], [-1.834, 3.698, -14.804], [-6.116, 6.835, -14.8], [3.962, 5.685, -14.667], [1.081, 4.625, -14.648], [1.834, 7.305, -14.544], [-2.453, 10.417, -14.518], [-2.588, 5.872, -12.823], [-1.534, 8.156, -12.768], [-6.602, 8.408, -12.66], [-0.629, 3.864, -12.548], [-5.165, 6.148, -12.473], [2.274, 4.806, -12.363], [-3.666, 3.63, -12.395], [-8.009, 6.37, -12.274], [0.071, 6.254, -12.141], [-4.148, 8.809, -12.014], [2.308, 7.521, -11.553], [-2.007, 10.303, -11.384], [-2.4, 6.122, -10.491], [-6.727, 8.836, -10.325], [-4.33, 10.85, -9.894], [0.226, 4.914, -9.88], [-2.587, 8.828, -9.666], [-2.054, 3.235, -9.627], [-4.569, 4.261, -9.497], [-6.524, 7.764, -7.767], [-8.605, 6.127, -7.598], [-4.463, 6.096, -7.592], [-2.066, 1.576, -7.571], [0.111, 6.182, -7.55], [-2.204, 7.508, -7.471], [-4.336, 4.599, -5.42], [-4.336, 10.731, -5.42], [0.0, 4.599, -5.42], [-2.168, 9.198, -5.42], [-6.504, 9.198, -5.42], [-2.168, 3.066, -5.42], [-2.168, 7.665, -3.252], [-6.504, 7.665, -3.252], [-2.168, 1.533, -3.252], [-4.336, 6.132, -3.252], [-4.336, 12.264, -3.252], [0.0, 6.132, -3.252], [-4.336, 4.599, -1.084], [-4.336, 10.731, -1.084], [0.0, 4.599, -1.084], [-2.168, 9.198, -1.084], [-6.504, 9.198, -1.084], [-2.168, 3.066, -1.084], [-2.168, 7.665, 1.084], [-6.504, 7.665, 1.084], [-2.168, 1.533, 1.084], [-4.336, 6.132, 1.084], [4.336, 6.132, 1.084], [0.0, 6.132, 1.084], [-4.336, 4.599, 3.252], [-4.336, 10.731, 3.252], [0.0, 4.599, 3.252], [-2.168, 9.198, 3.252], [-6.504, 9.198, 3.252], [-2.168, 3.066, 3.252], [-2.168, 7.665, 5.42], [-6.504, 7.665, 5.42], [-2.168, 1.533, 5.42], [-4.336, 6.132, 5.42], [4.336, 6.132, 5.42], [0.0, 6.132, 5.42], [-2.118, 3.176, 7.474], [2.044, 3.126, 7.485], [-2.096, 9.287, 7.516], [-4.359, 10.659, 7.541], [-4.324, 4.76, 7.716], [0.025, 4.781, 7.759], [-1.979, 7.566, 9.515], [-4.308, 12.166, 9.674], [-2.01, 1.584, 9.701], [-6.719, 7.878, 9.754], [-4.414, 6.621, 9.856], [-1.957, 4.751, 10.004], [-4.406, 3.814, 11.498], [0.986, 6.381, 11.632], [0.994, 3.495, 11.997], [-4.927, 10.75, 11.97], [-6.558, 5.933, 12.008], [-1.39, 7.432, 12.143], [-1.868, 2.765, 12.201], [-3.858, 6.527, 12.376], [0.536, 8.097, 13.596], [2.799, 6.648, 14.033], [-4.558, 8.688, 14.075], [-0.19, 5.61, 14.075], [-1.635, 9.699, 14.104], [-3.696, 11.255, 14.2], [-3.043, 4.542, 14.171], [-0.748, 3.086, 14.224], [-2.439, 7.127, 14.219], [1.989, 4.112, 14.289], [-7.354, 7.683, 14.255], [-5.255, 6.136, 14.325], [1.309, 6.138, 16.28], [-3.048, 9.191, 16.304], [-1.595, 5.1, 16.314], [-0.164, 1.037, 16.327], [-4.506, 4.085, 16.334], [-5.916, 8.189, 16.38], [-0.865, 7.666, 16.318], [-2.332, 2.53, 16.349], [0.581, 3.601, 16.413], [-5.195, 10.744, 16.408], [-6.659, 5.616, 16.426], [-3.76, 6.643, 16.438], [-3.766, 11.251, 18.592], [0.561, 8.174, 18.572], [2.026, 4.098, 18.581], [-5.202, 6.135, 18.608], [-2.306, 7.152, 18.595], [-0.898, 3.066, 18.558], [-4.471, 8.707, 18.612], [-0.167, 5.668, 18.573], [-7.378, 7.664, 18.598], [-1.583, 9.679, 18.575], [-3.039, 4.568, 18.588], [2.726, 6.647, 18.575], [-3.014, 9.205, 20.826], [1.299, 6.14, 20.81], [-5.911, 8.196, 20.737], [-4.503, 4.067, 20.83], [-1.615, 5.097, 20.8], [-0.175, 1.034, 20.786], [-3.758, 6.619, 20.791], [0.554, 3.61, 20.715], [-6.622, 5.577, 20.769], [-0.902, 7.7, 20.873], [-2.326, 2.498, 20.824], [-5.223, 10.776, 20.819]]}, "structure_relaxed_in_r2scan": {"lattice_angstrom": [[4.336, 6.132, 0.0], [-8.672, 6.132, 0.0], [-3.453, 2.442, 37.775]], "species": ["Sc", "Co", "Sc", "Sc", "Sc", "Co", "Co", "Co", "Co", "Co", "Sc", "Sc", "Co", "Sb", "Co", "Sc", "Sb", "Sc", "Sc", "Sc", "Co", "Sc", "Sb", "Co", "Sc", "Ga", "Sb", "Sb", "Ga", "Ga", "Sb", "Sb", "Ga", "Ga", "Sb", "Ga", "Sb", "Sb", "Sb", "Sb", "Ga", "Ga", "Ga", "Sb", "Sb", "Sb", "Ga", "Ga", "Ga", "Sb", "Sb", "Sb", "Ga", "Ga", "Ga", "Sb", "Sb", "Sb", "Ga", "Ga", "Ga", "Sb", "Sb", "Sb", "Ga", "Ga", "Ga", "Sb", "Sb", "Sb", "Ga", "Ga", "Ga", "Ga", "Ga", "Ga", "Sb", "Sb", "Sb", "Sb", "Ga", "Sb", "Sb", "Ga", "Sc", "Sb", "Ga", "Sc", "Sb", "Sc", "Ga", "Ga", "Ga", "Co", "Sc", "Sc", "Sc", "Sc", "Co", "Sc", "Co", "Co", "Co", "Sb", "Co", "Co", "Co", "Co", "Co", "Co", "Co", "Sc", "Sc", "Sc", "Sc", "Sc", "Sc", "Co", "Co", "Co", "Co", "Co", "Co", "Sc", "Sc", "Sc", "Sc", "Sc", "Sc", "Co", "Co", "Co", "Co", "Co", "Co", "Sc", "Sc", "Sc", "Sc", "Sc", "Sc"], "cartesian_positions_angstrom": [[-3.921, 5.267, -14.974], [-0.286, 8.841, -14.903], [-5.341, 9.278, -14.846], [0.388, 2.096, -14.837], [-0.96, 6.172, -14.836], [-3.135, 7.811, -14.844], [-1.83, 3.7, -14.83], [-6.118, 6.8, -14.791], [3.952, 5.672, -14.683], [1.101, 4.618, -14.694], [1.842, 7.311, -14.523], [-2.454, 10.38, -14.485], [-2.585, 5.831, -12.842], [-1.543, 8.111, -12.784], [-6.624, 8.378, -12.686], [-0.666, 3.856, -12.585], [-5.156, 6.169, -12.452], [2.245, 4.802, -12.354], [-3.709, 3.603, -12.379], [-8.039, 6.341, -12.327], [0.056, 6.217, -12.097], [-4.143, 8.835, -11.992], [2.295, 7.523, -11.551], [-1.965, 10.295, -11.395], [-2.421, 6.127, -10.512], [-6.767, 8.794, -10.35], [-4.31, 10.9, -9.908], [0.214, 4.891, -9.884], [-2.668, 8.806, -9.678], [-2.05, 3.227, -9.618], [-4.573, 4.224, -9.471], [-6.505, 7.775, -7.768], [-8.589, 6.142, -7.592], [-4.44, 6.096, -7.6], [-2.067, 1.578, -7.562], [0.105, 6.172, -7.558], [-2.186, 7.528, -7.465], [-4.336, 4.599, -5.42], [-4.336, 10.731, -5.42], [0.0, 4.599, -5.42], [-2.168, 9.198, -5.42], [-6.504, 9.198, -5.42], [-2.168, 3.066, -5.42], [-2.168, 7.665, -3.252], [-6.504, 7.665, -3.252], [-2.168, 1.533, -3.252], [-4.336, 6.132, -3.252], [-4.336, 12.264, -3.252], [0.0, 6.132, -3.252], [-4.336, 4.599, -1.084], [-4.336, 10.731, -1.084], [0.0, 4.599, -1.084], [-2.168, 9.198, -1.084], [-6.504, 9.198, -1.084], [-2.168, 3.066, -1.084], [-2.168, 7.665, 1.084], [-6.504, 7.665, 1.084], [-2.168, 1.533, 1.084], [-4.336, 6.132, 1.084], [4.336, 6.132, 1.084], [0.0, 6.132, 1.084], [-4.336, 4.599, 3.252], [-4.336, 10.731, 3.252], [0.0, 4.599, 3.252], [-2.168, 9.198, 3.252], [-6.504, 9.198, 3.252], [-2.168, 3.066, 3.252], [-2.168, 7.665, 5.42], [-6.504, 7.665, 5.42], [-2.168, 1.533, 5.42], [-4.336, 6.132, 5.42], [4.336, 6.132, 5.42], [0.0, 6.132, 5.42], [-2.116, 3.198, 7.473], [2.043, 3.155, 7.474], [-2.068, 9.299, 7.514], [-4.336, 10.672, 7.544], [-4.316, 4.784, 7.729], [0.016, 4.807, 7.756], [-1.951, 7.557, 9.497], [-4.277, 12.228, 9.652], [-2.038, 1.578, 9.676], [-6.691, 7.924, 9.755], [-4.396, 6.685, 9.863], [-1.948, 4.756, 10.105], [-4.393, 3.765, 11.505], [1.029, 6.328, 11.654], [1.031, 3.504, 12.051], [-4.916, 10.774, 11.917], [-6.538, 5.934, 11.998], [-1.403, 7.453, 12.15], [-1.846, 2.731, 12.2], [-3.834, 6.486, 12.339], [0.53, 8.068, 13.571], [2.782, 6.62, 14.043], [-4.582, 8.685, 14.024], [-0.197, 5.598, 14.098], [-1.641, 9.704, 14.099], [-3.717, 11.225, 14.177], [-3.055, 4.524, 14.158], [-0.755, 3.077, 14.227], [-2.446, 7.108, 14.205], [1.94, 4.101, 14.321], [-7.362, 7.661, 14.264], [-5.255, 6.117, 14.282], [1.303, 6.117, 16.303], [-3.059, 9.179, 16.285], [-1.612, 5.091, 16.31], [-0.178, 1.011, 16.334], [-4.516, 4.087, 16.327], [-5.916, 8.175, 16.36], [-0.87, 7.662, 16.296], [-2.343, 2.515, 16.324], [0.564, 3.577, 16.41], [-5.204, 10.717, 16.381], [-6.672, 5.607, 16.4], [-3.773, 6.64, 16.4], [-3.769, 11.241, 18.571], [0.558, 8.165, 18.557], [2.023, 4.087, 18.566], [-5.212, 6.121, 18.576], [-2.311, 7.142, 18.562], [-0.906, 3.05, 18.556], [-4.481, 8.69, 18.591], [-0.169, 5.652, 18.569], [-7.382, 7.66, 18.59], [-1.593, 9.669, 18.563], [-3.044, 4.56, 18.569], [2.718, 6.637, 18.568], [-3.024, 9.193, 20.795], [1.3, 6.127, 20.808], [-5.917, 8.187, 20.735], [-4.514, 4.063, 20.812], [-1.616, 5.085, 20.79], [-0.175, 1.022, 20.764], [-3.761, 6.612, 20.761], [0.558, 3.599, 20.712], [-6.635, 5.577, 20.76], [-0.898, 7.688, 20.857], [-2.33, 2.491, 20.83], [-5.222, 10.763, 20.805]]}}, {"contact_face": "(100)", "contact_strains_percent": [3.6, -2.3], "area_angstrom2": 79.8, "formula": "Co32Ga32Sb35Sc41", "electron_barrier_eV": 0.12, "hole_barrier_eV": 0.42, "interface_energy_J_per_m2": 0.29, "depth_of_the_deepest_atom_whose_bonding_differs_from_the_bulks_angstrom": 4.4, "k_mesh": [4, 2, 1], "largest_force_eV_per_angstrom": 0.065, "relaxation_settled": true, "thickest_mixed_layer_angstrom": 2.9, "contact_atoms": 73, "contact_atoms_over_3.6_angstrom_from_the_semiconductors": 42, "structure_from_the_learned_potential": {"lattice_angstrom": [[0.0, 6.132, 0.0], [-13.008, 0.0, 0.0], [-5.145, 3.062, 38.227]], "species": ["Sc", "Sc", "Sc", "Sc", "Sc", "Sc", "Sc", "Sc", "Co", "Co", "Co", "Co", "Co", "Co", "Co", "Co", "Sc", "Sc", "Sc", "Sc", "Sc", "Sc", "Sc", "Sb", "Ga", "Sb", "Sb", "Sb", "Sb", "Sc", "Sc", "Sb", "Ga", "Ga", "Ga", "Sb", "Ga", "Ga", "Ga", "Sb", "Sb", "Sb", "Sb", "Sb", "Ga", "Ga", "Ga", "Sb", "Sb", "Sb", "Ga", "Ga", "Ga", "Sb", "Sb", "Sb", "Ga", "Ga", "Ga", "Sb", "Sb", "Sb", "Ga", "Ga", "Ga", "Sb", "Sb", "Sb", "Ga", "Ga", "Ga", "Sb", "Sb", "Sb", "Ga", "Ga", "Ga", "Ga", "Ga", "Sb", "Ga", "Sb", "Sb", "Sb", "Sb", "Ga", "Sb", "Sc", "Sc", "Ga", "Ga", "Ga", "Sc", "Sc", "Sc", "Sc", "Sb", "Sc", "Sc", "Sb", "Co", "Co", "Co", "Co", "Co", "Co", "Co", "Co", "Sc", "Sc", "Sc", "Sc", "Sc", "Sc", "Sc", "Sc", "Co", "Co", "Co", "Co", "Co", "Co", "Co", "Co", "Sc", "Sc", "Sc", "Sc", "Sc", "Sc", "Sc", "Sc", "Co", "Co", "Co", "Co", "Co", "Co", "Co", "Co"], "cartesian_positions_angstrom": [[-9.871, 2.453, -16.379], [-9.869, 5.54, -16.371], [-3.266, 2.465, -16.335], [-3.258, 5.553, -16.303], [-6.593, 2.473, -16.295], [-6.604, 5.504, -16.298], [-0.069, 2.476, -16.263], [-0.064, 5.551, -16.217], [-4.929, 4.009, -14.989], [-8.284, 3.978, -14.986], [-5.086, 0.896, -14.921], [-8.148, 0.928, -14.875], [-11.353, 4.005, -14.71], [-11.322, 0.919, -14.639], [-1.7, 4.019, -14.557], [-1.718, 0.954, -14.555], [-3.831, 2.437, -13.388], [-9.492, 2.483, -13.343], [-9.481, 5.474, -13.333], [-3.754, 5.518, -13.3], [-12.845, 2.45, -13.241], [-12.932, 5.509, -13.113], [-6.616, 3.929, -13.069], [-6.575, 0.848, -12.734], [-1.875, 3.901, -12.067], [-1.973, 0.993, -11.618], [-11.05, 0.824, -11.438], [-8.749, 3.948, -10.812], [-4.339, 3.944, -10.724], [-8.287, 0.843, -10.194], [-4.806, 0.816, -10.182], [-0.075, 4.536, -9.93], [-11.0, 2.935, -9.811], [-2.105, 2.835, -9.511], [-6.695, 4.771, -9.083], [-6.526, 2.17, -8.005], [-4.6, 5.972, -7.674], [-12.99, 6.091, -7.639], [-8.462, 6.106, -7.603], [-10.774, 1.473, -7.599], [-2.276, 1.32, -7.427], [0.0, 4.599, -5.42], [-8.672, 4.599, -5.42], [-4.336, 4.599, -5.42], [-10.84, 3.066, -5.42], [-6.504, 3.066, -5.42], [-2.168, 3.066, -5.42], [-10.84, 1.533, -3.252], [-6.504, 1.533, -3.252], [-2.168, 1.533, -3.252], [-8.672, 0.0, -3.252], [-4.336, 0.0, -3.252], [0.0, 0.0, -3.252], [-8.672, 4.599, -1.084], [-4.336, 4.599, -1.084], [0.0, 4.599, -1.084], [-6.504, 3.066, -1.084], [-2.168, 3.066, -1.084], [-10.84, 3.066, -1.084], [-6.504, 1.533, 1.084], [-2.168, 1.533, 1.084], [-10.84, 1.533, 1.084], [-4.336, 0.0, 1.084], [0.0, 0.0, 1.084], [-8.672, 0.0, 1.084], [-4.336, 4.599, 3.252], [0.0, 4.599, 3.252], [-8.672, 4.599, 3.252], [-2.168, 3.066, 3.252], [-10.84, 3.066, 3.252], [-6.504, 3.066, 3.252], [-2.168, 1.533, 5.42], [-10.84, 1.533, 5.42], [-6.504, 1.533, 5.42], [0.0, 0.0, 5.42], [-8.672, 0.0, 5.42], [-4.336, 0.0, 5.42], [-10.918, 3.148, 7.515], [-6.437, 3.008, 7.554], [-8.65, 4.61, 7.59], [-2.15, 3.036, 7.642], [-0.015, 4.765, 7.67], [-4.301, 4.649, 7.691], [-10.822, 1.757, 9.821], [-6.476, 1.583, 9.829], [-8.812, 6.059, 9.861], [-2.554, 1.444, 9.865], [-6.146, 4.761, 9.931], [-0.328, 3.874, 10.314], [-3.438, 4.024, 10.643], [-0.186, 0.762, 10.935], [-10.105, 4.114, 11.087], [-5.299, 2.371, 12.518], [-2.102, 5.588, 12.613], [-1.963, 2.523, 12.703], [-8.293, 5.567, 12.729], [-5.275, 5.47, 12.788], [-11.604, 2.465, 12.778], [-11.745, 5.527, 12.829], [-8.396, 2.458, 12.876], [-0.378, 0.953, 14.125], [-0.365, 4.004, 14.136], [-3.641, 3.951, 14.154], [-3.659, 0.947, 14.153], [-10.022, 4.058, 14.202], [-10.023, 0.908, 14.257], [-6.827, 3.959, 14.315], [-6.79, 0.938, 14.342], [-1.952, 5.514, 15.722], [-1.958, 2.446, 15.752], [-5.178, 2.458, 15.801], [-11.737, 2.471, 15.796], [-5.189, 5.522, 15.815], [-11.731, 5.537, 15.814], [-8.472, 5.526, 15.848], [-8.472, 2.464, 15.863], [-10.107, 0.929, 17.321], [-6.824, 0.928, 17.327], [-3.572, 0.921, 17.293], [-0.343, 0.928, 17.29], [-10.107, 3.999, 17.334], [-6.825, 3.992, 17.327], [-3.57, 3.99, 17.292], [-0.343, 3.993, 17.295], [-8.462, 5.529, 18.863], [-5.209, 5.526, 18.868], [-1.968, 5.527, 18.804], [-11.717, 5.528, 18.865], [-8.463, 2.461, 18.882], [-5.208, 2.458, 18.873], [-1.966, 2.459, 18.816], [-11.718, 2.459, 18.858], [-10.074, 0.93, 20.381], [-6.801, 0.934, 20.402], [-3.622, 0.93, 20.371], [-0.359, 0.924, 20.341], [-10.081, 3.99, 20.403], [-6.798, 3.998, 20.394], [-3.625, 3.993, 20.361], [-0.353, 3.991, 20.359]]}, "structure_relaxed_in_r2scan": {"lattice_angstrom": [[0.0, 6.132, 0.0], [-13.008, 0.0, 0.0], [-5.141, 3.055, 38.238]], "species": ["Sc", "Sc", "Sc", "Sc", "Sc", "Sc", "Sc", "Sc", "Co", "Co", "Co", "Co", "Co", "Co", "Co", "Co", "Sc", "Sc", "Sc", "Sc", "Sc", "Sc", "Sc", "Sb", "Ga", "Sb", "Sb", "Sb", "Sb", "Sc", "Sc", "Sb", "Ga", "Ga", "Ga", "Sb", "Ga", "Ga", "Ga", "Sb", "Sb", "Sb", "Sb", "Sb", "Ga", "Ga", "Ga", "Sb", "Sb", "Sb", "Ga", "Ga", "Ga", "Sb", "Sb", "Sb", "Ga", "Ga", "Ga", "Sb", "Sb", "Sb", "Ga", "Ga", "Ga", "Sb", "Sb", "Sb", "Ga", "Ga", "Ga", "Sb", "Sb", "Sb", "Ga", "Ga", "Ga", "Ga", "Ga", "Sb", "Ga", "Sb", "Sb", "Sb", "Sb", "Ga", "Sb", "Sc", "Sc", "Ga", "Ga", "Ga", "Sc", "Sc", "Sc", "Sc", "Sb", "Sc", "Sc", "Sb", "Co", "Co", "Co", "Co", "Co", "Co", "Co", "Co", "Sc", "Sc", "Sc", "Sc", "Sc", "Sc", "Sc", "Sc", "Co", "Co", "Co", "Co", "Co", "Co", "Co", "Co", "Sc", "Sc", "Sc", "Sc", "Sc", "Sc", "Sc", "Sc", "Co", "Co", "Co", "Co", "Co", "Co", "Co", "Co"], "cartesian_positions_angstrom": [[-9.846, 2.468, -16.392], [-9.847, 5.543, -16.381], [-3.289, 2.473, -16.344], [-3.287, 5.546, -16.326], [-6.598, 2.484, -16.285], [-6.603, 5.516, -16.284], [-0.075, 2.48, -16.271], [-0.074, 5.551, -16.227], [-4.953, 4.009, -14.967], [-8.257, 3.999, -14.966], [-5.044, 0.924, -14.952], [-8.185, 0.932, -14.891], [-11.363, 4.01, -14.732], [-11.34, 0.934, -14.722], [-1.747, 4.02, -14.58], [-1.738, 0.949, -14.626], [-3.818, 2.454, -13.403], [-9.54, 2.498, -13.363], [-9.505, 5.471, -13.338], [-3.771, 5.53, -13.346], [-12.854, 2.447, -13.265], [-12.903, 5.51, -13.145], [-6.639, 3.903, -12.998], [-6.556, 0.842, -12.786], [-1.868, 3.94, -12.072], [-1.97, 0.98, -11.612], [-11.049, 0.842, -11.417], [-8.758, 3.942, -10.812], [-4.314, 3.952, -10.707], [-8.257, 0.854, -10.238], [-4.818, 0.82, -10.192], [-0.049, 4.501, -9.892], [-10.965, 2.913, -9.764], [-2.088, 2.815, -9.484], [-6.704, 4.88, -9.072], [-6.544, 2.224, -8.075], [-4.571, 5.98, -7.666], [-12.996, 6.076, -7.643], [-8.495, 6.129, -7.59], [-10.789, 1.459, -7.55], [-2.272, 1.305, -7.387], [0.0, 4.599, -5.42], [-8.672, 4.599, -5.42], [-4.336, 4.599, -5.42], [-10.84, 3.066, -5.42], [-6.504, 3.066, -5.42], [-2.168, 3.066, -5.42], [-10.84, 1.533, -3.252], [-6.504, 1.533, -3.252], [-2.168, 1.533, -3.252], [-8.672, 0.0, -3.252], [-4.336, 0.0, -3.252], [0.0, 0.0, -3.252], [-8.672, 4.599, -1.084], [-4.336, 4.599, -1.084], [0.0, 4.599, -1.084], [-6.504, 3.066, -1.084], [-2.168, 3.066, -1.084], [-10.84, 3.066, -1.084], [-6.504, 1.533, 1.084], [-2.168, 1.533, 1.084], [-10.84, 1.533, 1.084], [-4.336, 0.0, 1.084], [0.0, 0.0, 1.084], [-8.672, 0.0, 1.084], [-4.336, 4.599, 3.252], [0.0, 4.599, 3.252], [-8.672, 4.599, 3.252], [-2.168, 3.066, 3.252], [-10.84, 3.066, 3.252], [-6.504, 3.066, 3.252], [-2.168, 1.533, 5.42], [-10.84, 1.533, 5.42], [-6.504, 1.533, 5.42], [0.0, 0.0, 5.42], [-8.672, 0.0, 5.42], [-4.336, 0.0, 5.42], [-10.913, 3.1, 7.558], [-6.442, 3.048, 7.534], [-8.66, 4.606, 7.583], [-2.143, 3.02, 7.636], [-0.0, 4.725, 7.656], [-4.279, 4.657, 7.659], [-10.747, 1.696, 9.864], [-6.376, 1.652, 9.807], [-8.732, 5.996, 9.888], [-2.608, 1.433, 9.894], [-6.029, 4.878, 9.937], [-0.367, 3.981, 10.358], [-3.418, 4.017, 10.687], [-0.192, 0.877, 10.944], [-10.161, 4.102, 11.023], [-5.337, 2.393, 12.54], [-2.118, 5.626, 12.614], [-1.962, 2.564, 12.738], [-8.315, 5.572, 12.739], [-5.321, 5.502, 12.802], [-11.625, 2.511, 12.8], [-11.747, 5.552, 12.807], [-8.408, 2.47, 12.87], [-0.367, 0.967, 14.128], [-0.369, 4.034, 14.148], [-3.665, 3.978, 14.154], [-3.672, 0.953, 14.187], [-10.033, 4.048, 14.245], [-10.024, 0.922, 14.274], [-6.833, 3.967, 14.33], [-6.797, 0.934, 14.357], [-1.975, 5.534, 15.709], [-1.975, 2.466, 15.753], [-5.19, 2.461, 15.793], [-11.728, 2.469, 15.796], [-5.21, 5.524, 15.812], [-11.729, 5.536, 15.797], [-8.47, 5.533, 15.839], [-8.463, 2.469, 15.85], [-10.103, 0.934, 17.333], [-6.829, 0.935, 17.34], [-3.582, 0.93, 17.301], [-0.35, 0.936, 17.284], [-10.106, 3.999, 17.338], [-6.827, 3.994, 17.346], [-3.58, 4.0, 17.302], [-0.349, 4.002, 17.288], [-8.467, 5.533, 18.871], [-5.208, 5.533, 18.874], [-1.964, 5.533, 18.804], [-11.72, 5.533, 18.868], [-8.471, 2.462, 18.882], [-5.208, 2.464, 18.878], [-1.963, 2.462, 18.82], [-11.719, 2.464, 18.867], [-10.091, 0.93, 20.372], [-6.802, 0.936, 20.395], [-3.617, 0.934, 20.379], [-0.346, 0.93, 20.334], [-10.089, 3.997, 20.398], [-6.804, 3.996, 20.402], [-3.614, 3.996, 20.375], [-0.346, 3.994, 20.355]]}}], "notes_on_the_results": {"notes": ["the chemical potentials given are in the middle of the range that the two crystals allow; the search could add or remove atoms at those, as if from a reservoir, and the interface energy includes what that gained; had the two crystals been their only source, with pure elements left over, the same cells would give about 0.6 J/m², or less if those elements reacted in turn", "at electron barriers under 0.20 eV the Fermi level is inside r²SCAN's own conduction band, whose electrons may hold the barrier up", "in all of its cells the two crystals have mixed, so the interface isn't abrupt: the barrier there is that of the mixed layer found, and not of the contact's own crystal and face, and the interface energy includes the heat of that reaction, as far as this thin cell and short search let it go", "the calculated gap is 0.2 to 0.4 eV narrower than the measured one"]}, "run_times": ["structure search with the learned potential PET-MAD, 3 runs (98 to 141 atoms): 470 to 793 s each on 16 vCPUs (AMD EPYC, Intel Xeon).", "r²SCAN relaxation in our DFT code, 3 runs (98 to 141 atoms): 87 to 253 s each on 16 vCPUs (AMD EPYC, Intel Xeon).", "r²SCAN single point in our DFT code (98 atoms): 950 s on 16 vCPUs (Intel Xeon).", "r²SCAN single point in our DFT code (141 atoms): 180 s on 60 vCPUs (AMD EPYC).", "r²SCAN single point in our DFT code (140 atoms): 472 s on 16 vCPUs (Intel Xeon)."]}